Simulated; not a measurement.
{"formula": "Mn2Au5", "space_group": "C2/m", "property": "surface energy and work function", "of": {"face": "(0 0 1)", "termination": "half a plane of Au, with Au at 0.95 Å, Mn at 1.84 Å, Au at 2.78 Å, Au at 3.70 Å and Mn at 4.64 Å beneath it as cut"}, "method": {"name": "r²SCAN on a slab", "program": "dft", "known_error": "In our r²SCAN tests on four faces of Fe and Ni, work functions were 0.25 to 1.0 eV too low, and Fe's mean surface energy matched measurement; other magnets' are untested."}, "notes": ["The slab was started in the crystal's magnetic order, and no other was tried at the face.", "The surface stress is rough: in our test on one face of a metal, it went from 0.8 to 1.9 N/m with the mesh and the thickness.", "The moments are sizes, for each element's outermost atoms, however deep those lie. Each is within a sphere whose radius is about 0.4 of its atom's shortest bond, so a change in that bond at the face changes the value by that alone.", "The cut leaves half of one plane on each side, and a face that ends in a whole plane can have very different values.", "The cut breaks 33.0 Au–Au (2.87 to 2.93 Å) and 22.0 Mn–Au (2.85 to 2.93 Å) bonds per nm², for the two new faces together.", "The slab is bare and stoichiometric. A learned potential (PET-OMat) chose its cut and starting positions, from which r²SCAN relaxed it. A reconstruction may have been missed, and no other thickness was tried.", "The values leave out spin–orbit coupling.", "The remaining notes are on the crystal's structure and ground state.", "r²SCAN can give a metal moments that are too large, or that the real one lacks, and can choose the wrong order."], "values": {"surface_energy_J_per_m2": 1.32, "work_function_eV": 4.83, "tensile_surface_stress_averaged_over_directions_N_per_m": 1.9, "outer_atoms_move_out_from_slab_middle_A": {"Au": -0.16}, "moment_within_spheres_of_topmost_atoms_μB": {"Mn": 4.31}, "their_moment_within_spheres_in_the_crystal_μB": {"Mn": 4.28}}, "structure": {"cell": {"a": 9.296, "b": 3.918, "c": 6.54, "beta": 97.92}, "sites": [["Mn", "4i", 0.4246, 0, 0.2836], ["Au", "2a", 0, 0, 0], ["Au", "4i", 0.1359, 0, 0.429], ["Au", "4i", 0.2842, 0, 0.8541]], "relaxed_in": "r²SCAN", "starting_structure": "a measured one from the Crystallography Open Database", "slab": {"atoms": 28, "thickness_A": 13.0, "surface_cell": {"a": 5.04, "b": 7.49, "gamma": 105.5}}}, "ground_state": {"method": "r²SCAN", "program": "dft", "energy_above_hull_meV_per_atom": 7, "magnetic_order": "antiferromagnetic"}, "notes_on_the_results": {"notes": ["Another cut of this face gives 1.34 J/m², as the mean of its two sides."]}, "run_times": {"this_property": ["The learned potential PET-OMat, first guess at the structure, which DFT may not use (7 atoms): 9 s on 4 vCPUs (Intel Xeon).", "The learned potential PET-OMat, screening and relaxations of candidate slabs, 3 runs (at most 96 atoms): from 34 s (1 face) to 1.7 min (17 faces) on 16 vCPUs, summing to 2.9 min.", "r²SCAN relaxation in a fixed cell, 4 runs (spin-polarised, cell with vacuum, 4 steps): from 40 s (14 atoms, 100 k-points) to 2.2 min (21 atoms, 60 k-points) on 16 vCPUs, summing to 7.0 min.", "r²SCAN single point, 8 runs (spin-polarised): from 38 s (14 atoms, 196 k-points, cell with vacuum) to 3.6 min (28 atoms, 88 k-points, cell with vacuum) on 16 vCPUs, summing to 15 min.", "Together these used 6.6 vCPU-hours.", "These runs were for 4 cuts of its faces together."]}}